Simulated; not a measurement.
{"formula": "C8H16CuF6N4O4V", "space_group": "P2/c", "property": "refractive index and optical absorption", "method": {"name": "r²SCAN+rVV10 by independent particles, moved to HSE06's gap, without excitons, local fields, phonons or spin–orbit coupling", "program": "dft", "known_error": "We have no test on magnets, and in our tests on 54 other crystals with direct gaps over 1.2 eV, it missed the refractive index measured below the gap by 3% on average."}, "notes": ["The onsets share the error of HSE06's gap. In our tests on 44 magnetic insulators of 3d metals, HSE06 missed the measured gap, mostly an edge of absorption, by 0.7 eV on average, and was usually too wide.", "Coordinates of k are in the reciprocal axes of the conventional cell.", "The remaining notes are on the crystal's structure and ground state.", "Without a U, the gap in r²SCAN+rVV10 of a compound with moments on an open d shell can be several times too narrow.", "r²SCAN+rVV10 can choose the wrong magnetic order, or give one to a crystal that really has none."], "caution": "Some of these results are doubtful; see the notes after them.", "values": {"refractive_index_at_long_wavelengths": 1.61, "electronic_permittivity": 2.6, "refractive_index_at_589_nm": 1.64, "refractive_index_at_589_nm_by_polarisation": {"along a": 1.59, "along b": 1.65, "along c": 1.66}, "birefringence_at_long_wavelengths": 0.06, "birefringence_at_589_nm": 0.064, "abbe_number": 34, "onset_of_direct_absorption_at_1_per_μm_eV": 4.11, "onset_above_band_gap_eV": 0.82, "onset_of_direct_absorption_at_10_per_μm_eV": 4.16, "direct_absorption_at_589_nm_per_μm": 0, "efficiency_of_an_ideal_solar_cell_0.5_μm_thick_by_direct_absorption_percent": 0.1}, "structure": {"cell": {"a": 8.31, "b": 9.718, "c": 9.62, "beta": 91.9}, "sites": [["N", "4g", 0.0016, 0.1007, 0.1016], ["N", "4g", 0.0036, 0.3974, 0.1002], ["H", "4g", 0.1626, 0.2955, 0.5305], ["H", "4g", 0.1694, 0.4773, 0.7081], ["H", "4g", 0.1851, 0.0084, 0.8116], ["H", "4g", 0.1877, 0.19, 0.9941], ["H", "4g", 0.371, 0.0689, 0.666], ["H", "4g", 0.3717, 0.3512, 0.9502], ["H", "4g", 0.3766, 0.1671, 0.545], ["H", "4g", 0.3803, 0.4709, 0.8478], ["Cu", "2e", 0, 0.2503, 0.25], ["V", "2f", 0.5, 0.2344, 0.25], ["C", "4g", 0.0893, 0.3865, 0.5152], ["C", "4g", 0.0931, 0.4891, 0.6155], ["C", "4g", 0.1014, 0.0047, 0.8952], ["C", "4g", 0.1029, 0.1058, 0.9968], ["O", "4g", 0.3024, 0.131, 0.6115], ["O", "4g", 0.3041, 0.4117, 0.8936], ["F", "2f", 0.5, 0.0423, 0.25], ["F", "2f", 0.5, 0.425, 0.25], ["F", "4g", 0.2786, 0.2359, 0.266], ["F", "4g", 0.4679, 0.2304, 0.0614]], "relaxed_in": "r²SCAN+rVV10", "starting_structure": "a measured one from the Crystallography Open Database"}, "ground_state": {"method": "r²SCAN+rVV10", "program": "dft", "energy_above_hull_meV_per_atom": 207, "magnetic_order": "antiferromagnetic", "kind_of_order_is_decided_in_this_method": false}, "notes_on_the_results": {"notes": ["Every transition is moved up by 2.36 eV, which makes the least direct gap 3.31 eV, as in HSE06. That is also its band gap, to within 0.02 eV.", "The transition across r²SCAN+rVV10's least direct gap, at the zone-boundary point k = (0.5, 0, −0.5), is forbidden or nearly so: its Kane energy 2|p|²/m is under 0.01 eV. No transition at that point up to 3.0 eV higher has a mean Kane energy of 1 eV.", "Direct absorption that is under 1 per μm, but can still matter in a thick piece, begins at the least direct gap of 3.31 eV.", "Some polarisation reaches 1 per μm at 4.10 eV, and each has done so by 5.30 eV. But they don't all reach it at once until 5.45 eV.", "Up to 10 eV, the mean ε₂, smoothed by 0.1 eV, has peaks of 0.36 at 4.2 eV, 1.3 at 5.6 eV, 3.1 at 6.7 eV and 1.3 at 9.7 eV.", "The shift exceeds the gap that it corrects, so the strength of the absorption near the edge is uncertain. Where that absorption is strong, the index is uncertain too, even at long wavelengths. In a magnet one shift for all transitions is crude, and those within an ion's own shell, which colour many such crystals, are missing.", "The remaining notes are on the crystal's structure and ground state.", "The crystal's relaxation began in space group P4/nbm with 80 atoms in the primitive cell, and didn't keep that symmetry.", "The magnetic order is undecided, since the lowest states are too close to rank with confidence."]}, "run_times": {"this_property": ["HSE06 single point with band energies (80 atoms, 12 k-points, bands at 6 k-points, spin-polarised): 2.7 min on 32 vCPUs (AMD EPYC).", "r²SCAN+rVV10 single point with independent-particle optics (80 atoms, 54 k-points, 366 bands, k·p interpolation between the k-points, spin-polarised): 8.0 min on 16 vCPUs (AMD EPYC).", "r²SCAN+rVV10 single point with independent-particle optics (80 atoms, 54 k-points, 1 k-point for the optics, 105 empty bands, spin-polarised): 11 min on 16 vCPUs (AMD EPYC).", "Together these used 6.4 vCPU-hours."]}}